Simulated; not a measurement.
{"formula": "SnPo", "space_group": "R3m", "property": "spin–orbit splittings at the band edges", "method": {"name": "r²SCAN with spin–orbit coupling", "program": "dft", "known_error": "In our tests on 11 semiconductors with no atom heavier than tellurium, r²SCAN's split-off energies were typically 5% under the measured ones (in Carrier and Wei, arXiv:cond-mat/0403409), while its gaps are usually too narrow, and its spin splittings have had only one test against measurement (Sakano et al., arXiv:1205.3005)."}, "notes": ["The bands, and so the gap, were made self-consistent with spin–orbit coupling, with no atom moved.", "The remaining notes are on the crystal's structure and ground state.", "Nearly all the compounds of Po from which the hull is built are copies of like elements' compounds, so a missing competing phase is likelier than usual.", "Without spin–orbit coupling, the gap in r²SCAN+rVV10 of a compound of Pb, Bi or Po can be far wider than the real one, as it is in PbTe and Bi₂Te₃.", "With spin–orbit coupling a gap in r²SCAN+rVV10 is usually too narrow, so it needn't be nearer the real one than the gap without."], "caution": "The crystal's structure or ground state is in some doubt; see the notes after the results.", "values": {"r²SCAN_gap_without_the_coupling_eV": 0.15, "r²SCAN_gap_with_the_coupling_eV": 0.0}, "structure": {"cell": {"a": 4.559, "c": 11.433}, "sites": [["Sn", "3a", 0, 0, 0], ["Po", "3a", 0, 0, 0.4801]], "relaxed_in": "r²SCAN+rVV10", "starting_structure": "a guess, made by putting other elements into another crystal's structure, with its cell estimated from like compounds, by learned potentials and a fit to DFT's volumes"}, "ground_state": {"method": "r²SCAN+rVV10", "program": "dft", "energy_above_hull_meV_per_atom": 0, "magnetic_order": "none"}, "notes_on_the_results": {"notes": ["With the coupling any gap is under 0.05 eV in this functional, so there are no band edges to tell of.", "The remaining notes are on the crystal's structure and ground state.", "The crystal's strongest bonds, judged by their lengths, formed layers before its relaxation, and now form a three-dimensional network."]}, "run_times": {"this_property": ["r²SCAN single point, 2 runs (2 atoms): 3 s (5×5×5 k-mesh) and 6 s (8×8×8 k-mesh) on 4 vCPUs (AMD EPYC).", "r²SCAN single point with band energies, 5 runs (2 atoms, 7×7×7 k-mesh): from 6 s (bands at 37 k-points) to 12 s (bands at 189 k-points) on 4 vCPUs (AMD EPYC), summing to 38 s.", "r²SCAN+SOC single point with band energies (2 atoms, 6×6×6 k-mesh, with a search for the band edges over many further k-points): 92 s on 4 vCPUs (AMD EPYC).", "Together these used 9.3 vCPU-minutes."]}}